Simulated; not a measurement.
{"formula": "BaYbCo4O7", "space_group": "Pna2_1", "property": "Bader charges", "method": {"name": "r²SCAN+U (U = 2.3 eV on Co), with Bader's analysis of the density", "program": "our DFT code", "known_error": "In our tests on over 100 crystals, our DFT code's and VASP's mean charges of an element differed by 0.01 e in the median, and by about 0.3 e at most, in perchlorates, where our DFT code's match a calculation with all the electrons."}, "notes": ["Sites are numbered by element in the order of the structure's list, and are given only where an element's atoms differ by 0.05 e or more.", "A Bader charge is not an oxidation state: in a salt it's usually smaller, and in an alloy it also counts how the atoms share the space.", "Our own script averages the atoms' charges, and gives any maximum of the density on a bond between two like atoms of a non-metal or metalloid to those atoms.", "The values leave out spin–orbit coupling.", "The remaining notes are on the crystal's structure and ground state.", "r²SCAN binds trivalent Yb too weakly, by about 0.6 eV for each Yb atom beyond its usual error, and divalent YbCl₂ by 0.4, in our tests against measurement. It also puts Yb's filled 4f levels too high, which narrows the gap of a compound of divalent Yb or closes it.", "Beside the open 4f shell of trivalent Ce, Eu or Yb, the gap in r²SCAN+U usually opens at the 4f levels, and was 4 to 8 times too narrow in our tests on five oxides.", "r²SCAN+U can choose the wrong magnetic order, or give one to a crystal that really has none."], "caution": "The crystal's structure or ground state is in some doubt; see the notes after the results.", "structure": {"cell": {"a": 10.911, "b": 6.316, "c": 10.131}, "sites": [["Ba", "4a", 0.157, -0.0041, 0], ["Yb", "4a", 0.1681, 0.003, 0.3715], ["Co", "4a", 0.0003, 0.5018, 0.9406], ["Co", "4a", 0.0836, 0.7502, 0.6828], ["Co", "4a", 0.0882, 0.2424, 0.6925], ["Co", "4a", 0.1741, 0.4979, 0.1887], ["O", "4a", -0.0025, 0.497, 0.7547], ["O", "4a", 0.0029, 1.005, 0.2498], ["O", "4a", 0.058, 0.7608, 0.492], ["O", "4a", 0.0893, 0.2654, 0.4993], ["O", "4a", 0.1611, 0.5557, -0.0021], ["O", "4a", 0.2436, 0.2234, 0.784], ["O", "4a", 0.2442, 0.2195, 0.2209]], "relaxed_in": "r²SCAN+U (U = 2.3 eV on Co)", "starting_structure": "a measured one from the Crystallography Open Database"}, "values": {"mean_charges_e": {"Ba": 1.6, "Yb": 2.15, "Co": 1.36, "O": -1.31}, "charges_of_unlike_sites_e": {"Co1": 1.57, "Co2": 1.29, "Co3": 1.29, "Co4": 1.28, "O1": -1.26, "O2": -1.34, "O3": -1.29, "O4": -1.3, "O5": -1.31, "O6": -1.35, "O7": -1.35}, "mean_basin_volumes_Å3": {"Ba": 24.2, "Yb": 12.4, "Co": 10.5, "O": 13.7}}, "ground_state": {"method": "r²SCAN+U", "program": "our DFT code", "energy_above_hull_meV_per_atom": 1, "magnetic_order": "antiferromagnetic"}, "notes_on_the_results": {"notes": ["The remaining notes are on the crystal's structure and ground state.", "The electrons with a U may settle in several states, and the search for others didn't end, so a lower one may have been missed.", "A further run with spin–orbit coupling ended with markedly other moments than the ground state's, which may or may not be the coupling's doing."]}, "run_times": {"this_property": ["Our DFT code, r²SCAN+U single point with Bader charges (52 atoms, 60 k-points, spin-polarised): 20 min on 16 vCPUs (AMD EPYC)."]}}